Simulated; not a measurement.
{"formula": "CeCd2", "space_group": "P6/mmm", "property": "relaxed structure and formation energy", "method": {"name": "r²SCAN", "program": "dft", "known_error": "On alloys and other crystals with few anions or none in our tests, it missed measured formation enthalpies by 0.05 eV per atom and volumes by 1.5% on average. Its competing phases and elements may have used any of our builds. Put on one zero, their energies agreed within 0.13 meV per atom in nine of ten, but about one magnetic run in fifty ended in another state."}, "notes": ["A learned potential took the relaxation's first steps, and DFT finished it. No distortion of lower symmetry was looked for, except any that an order of spins or orbitals brings, so the crystal may be unstable against one.", "The hull is built from a list of measured and predicted phases of these elements, in the same method. Most of those were relaxed by a learned potential and then loosely by DFT, which in a few left the potential's cell as it was.", "The states at the Fermi level are averaged over about 0.1 eV.", "The formation energy is relative to fcc Ce and hcp Cd.", "r²SCAN leaves the 4f electron of trivalent Ce at the Fermi level, which can make an insulator a metal. A partly filled 4f shell has several states in r²SCAN, and a calculation can end in one that is up to 0.1 eV per atom above the lowest.", "r²SCAN can give a metal moments that are too large, or that the real one lacks, and can choose the wrong order.", "The moment on Ce is the spin alone, without the orbital moment, which opposes the spin and is usually larger."], "caution": "Some of these results are doubtful; see the notes after them.", "values": {"formation_energy_eV_per_atom": -0.356, "energy_above_hull_meV_per_atom": 0, "cohesive_energy_eV_per_atom": 2.39, "band_gap_eV": 0.0, "states_at_fermi_level_per_eV_per_atom": 0.62, "unenhanced_sommerfeld_coefficient_mJ_per_K2_per_mol_of_atoms": 1.47, "density_g_per_cm3": 7.92, "volume_Å3_per_atom": 25.52, "magnetic_order": "ferromagnetic", "kind_of_order_is_decided_in_this_method": false, "net_moment_μB_per_formula_unit": 1.45, "dimensions_of_bonding": 3, "is_polar": false, "nearest_neighbours_Å": {"Cd–Cd": 2.95, "Ce–Ce": 3.39}, "neighbours": {"Ce": "2 Ce at 3.39 Å and 12 Cd at 3.40 Å", "Cd": "5 Cd (3 at 2.95 and 2 at 3.39 Å) and 6 Ce at 3.40 Å"}, "lowest_mixture_of_other_formulas": [{"formula": "CeCd3", "space_group": "P6_3/mmc", "share_of_atoms": 0.667, "formation_energy_eV_per_atom": -0.285, "structure_is_by_analogy": true}, {"formula": "CeCd", "space_group": "P4/mmm", "share_of_atoms": 0.333, "formation_energy_eV_per_atom": -0.256, "structure_is_from": "the Materials Project"}], "energy_above_that_mixture_meV_per_atom": -81}, "structure": {"cell": {"a": 5.105, "c": 3.392}, "sites": [["Ce", "1a", 0, 0, 0], ["Cd", "2d", "1/3", "2/3", 0.5]], "relaxed_in": "r²SCAN", "before_relaxation": {"source": "a calculated one from the Materials Project", "space_group": "P6/mmm", "cell": {"a": 5.162, "c": 3.207}, "sites": [["Ce", "1a", 0, 0, 0], ["Cd", "2d", "1/3", "2/3", 0.5]]}}, "notes_on_the_results": {"notes": ["Learned potentials relaxed some other structures of this formula and put them higher, and DFT didn't calculate them, so one may still be lower. The nearest is in space group Imma, and is estimated to lie about 15 meV per atom higher.", "The relaxed crystal is itself among the listed phases, one from the Materials Project, and the Materials Project or the COD lists a sample in its space group.", "The magnetic order is undecided, since no other order was obtained on this structure."]}, "run_times": {"relaxation_and_ground_state": ["r²SCAN single point, 11 runs (spin-polarised): from 7 s (3 atoms, 175 k-points) to 2.2 min (6 atoms, 264 k-points, light settings) on 4 vCPUs (Intel Xeon), summing to 8.7 min.", "r²SCAN single point, 5 runs (spin-polarised): from 80 s (12 atoms, 144 k-points, light settings) to 5.4 min (12 atoms, 1,152 k-points) on 16 vCPUs, summing to 14 min.", "r²SCAN relaxation (3 atoms, 768 k-points, spin-polarised, 6 steps): 53 s on 4 vCPUs (Intel Xeon).", "r²SCAN relaxation, 7 runs (spin-polarised): from 20 s (6 atoms, 240 k-points, 5 steps) to 47 min (12 atoms, 147 k-points, 12 steps) on 16 vCPUs, summing to 2.2 h.", "r²SCAN single point (3 atoms, 539 k-points, light settings): 5 s on 4 vCPUs (Intel Xeon).", "r²SCAN relaxation, with its SCF unconverged, 2 runs (12 atoms, 147 k-points, spin-polarised): 4.8 min and 15 min (3 steps) on 16 vCPUs (Intel Xeon).", "r²SCAN single point with band energies (3 atoms, 2,800 k-points, bands at 451 k-points, spin-polarised): 92 s on 16 vCPUs (Intel Xeon).", "Together these used 45 vCPU-hours."]}}